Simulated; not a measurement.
{"formula": "NaGaMo2O8", "space_group": "C2/c", "property": "spin–orbit splittings at the band edges", "method": {"name": "r²SCAN with spin–orbit coupling", "program": "dft", "known_error": "In our tests on 11 semiconductors with no atom heavier than tellurium, r²SCAN's split-off energies were typically 5% under the measured ones (in Carrier and Wei, arXiv:cond-mat/0403409), while its gaps are usually too narrow, and its spin splittings have had only one test against measurement (Sakano et al., arXiv:1205.3005)."}, "notes": ["The bands, and so the gap, were made self-consistent with spin–orbit coupling, with no atom moved.", "The crystal has an inversion, which with time reversal keeps every level twofold, so no band's spins are split.", "Coordinates of k are in the reciprocal axes of the conventional cell.", "The remaining notes are on the crystal's structure and ground state.", "In a wide-gap oxide of Ti, V, Nb, Ta, Mo or W, the gap in r²SCAN is typically 0 to 15% below the measured edge of absorption, by our tests."], "structure": {"cell": {"a": 9.796, "b": 5.224, "c": 13.549, "beta": 90.92}, "sites": [["Na", "4e", 0, 0.0775, 0.25], ["Ga", "4a", 0, 0, 0], ["Mo", "8f", 0.1776, 0.462, 0.6174], ["O", "8f", 0.0765, 0.1739, 0.6163], ["O", "8f", 0.1031, 0.3145, 0.036], ["O", "8f", 0.15, 0.1057, 0.4172], ["O", "8f", 0.1731, 0.4038, 0.2332]], "relaxed_in": "r²SCAN", "starting_structure": "a guess, made by putting other elements into another crystal's structure, and relaxing or resizing it with learned potentials"}, "values": {"r²SCAN_gap_without_the_coupling_eV": 4.11, "r²SCAN_gap_with_the_coupling_eV": 4.11, "valence_top_at": "Γ", "conduction_bottom_at": "zone-boundary point k = (1, 0, 0)", "valence_spin_splitting_meV": 0, "valence_spin_splitting_coefficient_α_eV_Å": 0, "conduction_spin_splitting_meV": 0, "conduction_spin_splitting_coefficient_α_eV_Å": 0}, "ground_state": {"method": "r²SCAN", "program": "dft", "energy_above_hull_meV_per_atom": 1, "magnetic_order": "none"}, "notes_on_the_results": {"notes": ["Without the coupling, neither edge is a threefold level that lies clear of the other bands, so no split-off energy is given."]}, "run_times": {"this_property": ["r²SCAN+SOC single point with band energies (24 atoms, 30 k-points, with a search for the band edges over many further k-points): 16 s on 16 vCPUs (AMD EPYC)."]}}